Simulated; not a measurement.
{"formula": "Mn2Fe", "space_group": "Cmcm", "property": "plasma frequency and Fermi velocity", "method": {"name": "r²SCAN", "program": "The DFT code and BoltzTraP2 26.3.1", "known_error": "In our tests on 28 metals, its plasma frequencies missed the measured ones by 13% in the median and were mostly too high, most of all in the magnets Fe and FeSn, at 1.7 and 2.6 times the measured."}, "notes": ["BoltzTraP2 interpolated the bands from 358 irreducible k-points. The sums over the Fermi surface are at 300 K, without spin–orbit coupling, averaged over magnetic domains. The plasma frequency is Drude's, unscreened. All electrons are taken to have one mean free path λ, which isn't calculated. Correlations that make electrons heavier are left out.", "These are the figures of the magnetic order that is given, and can change much with that order.", "The remaining notes are on the crystal's structure and ground state.", "r²SCAN puts the magnetic metals Cr, Fe and Co too low in energy beside many of their compounds, so one that has been made can seem unstable, most of all where that element is among its competing phases.", "r²SCAN can give a metal moments that are too large, or that the real one lacks, and can choose the wrong order.", "r²SCAN's large moments on Mn made several metals' volumes over 5% too large in our tests."], "caution": "The crystal's structure or ground state is in some doubt; see the notes after the results.", "values": {"plasma_frequency_eV": 3.04, "rms_fermi_velocity_1e5_m_per_s": 3.16, "resistivity_times_mean_free_path_1e-16_ohm_m2": 17.5, "lowest_plasma_frequency_eV": 1.67, "highest_plasma_frequency_eV": 4.24, "resistivity_times_mean_free_path_along_best_axis_1e-16_ohm_m2": 9.22, "resistivity_times_mean_free_path_along_worst_axis_1e-16_ohm_m2": 48.0}, "structure": {"cell": {"a": 4.215, "b": 12.135, "c": 3.041}, "sites": [["Mn", "4c", 0, 0.0843, 0.25], ["Mn", "4c", 0, 0.7486, 0.25], ["Fe", "4c", 0, 0.422, 0.25]], "relaxed_in": "r²SCAN", "starting_structure": "a calculated one from the Alexandria database"}, "ground_state": {"method": "r²SCAN", "program": "dft", "energy_above_hull_meV_per_atom": 39, "magnetic_order": "antiferromagnetic"}, "notes_on_the_results": {"notes": ["The plasma frequency is 4.24 eV along c, 2.65 along b and 1.67 along a, with a root mean square of 3.04. On their own k-mesh, these sums have 0.46 states per eV and atom at the Fermi level.", "The resistivity times λ is 9.22 × 10⁻¹⁶ Ω m² along c, 23.5 along b and 48.0 along a, with a harmonic mean of 17.5.", "The remaining notes are on the crystal's structure and ground state.", "The crystal's relaxation moved far from the starting structure.", "In its magnetic order, a distortion strains the crystal by up to 0.3% and shifts atoms by up to 0.06 Å, which is averaged out in the structure that is given."]}, "run_times": {"this_property": ["r²SCAN single point with band energies, 3 runs (12 atoms, 528 k-points, spin-polarised): from 39 s (bands at 320 k-points) to 62 s (bands at 140 k-points) on 16 vCPUs, summing to 2.4 min.", "BoltzTraP2, band interpolation and Boltzmann transport, 2 runs (12 atoms, 16 bands): 5 s (140 irreducible k-points) and 6 s (358 irreducible k-points) on 4 vCPUs (Intel Xeon).", "Together these used 39 vCPU-minutes."]}}